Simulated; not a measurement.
{"formula": "V5Si2As", "space_group": "I4/mcm", "property": "relaxed structure and formation energy", "method": {"name": "r²SCAN", "program": "dft", "known_error": "On alloys and other crystals with few anions or none in our tests, it missed measured formation enthalpies by 0.05 eV per atom and volumes by 1.5% on average. Its competing phases and elements may have used any of our builds. Put on one zero, their energies agreed within 0.13 meV per atom in nine of ten, but about one magnetic run in fifty ended in another state."}, "notes": ["A learned potential took the relaxation's first steps, and DFT finished it. No distortion of lower symmetry was looked for, except any that an order of spins or orbitals brings, so the crystal may be unstable against one.", "The hull is built from a list of measured and predicted phases of these elements, in the same method. Most of those were relaxed by a learned potential and then loosely by DFT, which in a few left the potential's cell as it was.", "In our tests the cohesive energies of 22 transition metals missed by 0.4 eV per atom on average, and a compound carries its elements' errors in proportion.", "The states at the Fermi level are averaged over about 0.1 eV.", "A label such as V1 counts that element's sites, in the structure's order.", "The formation energy is relative to bcc V, diamond Si and black As (not its usual form).", "Our list of phases has no other structure of this formula, so none was compared."], "values": {"formation_energy_eV_per_atom": -0.569, "energy_above_hull_meV_per_atom": 45, "cohesive_energy_eV_per_atom": 5.01, "band_gap_eV": 0.0, "states_at_fermi_level_per_eV_per_atom": 0.73, "unenhanced_sommerfeld_coefficient_mJ_per_K2_per_mol_of_atoms": 1.72, "density_g_per_cm3": 6.07, "volume_Å3_per_atom": 13.18, "magnetic_order": "none", "dimensions_of_bonding": 3, "is_polar": false, "nearest_neighbours_Å": {"Si–Si": 2.33, "V–Si": 2.41, "V–As": 2.56}, "neighbours": {"V1": "4 Si at 2.41 Å, 2 As at 2.76 Å and 8 V at 2.84 Å", "V2": "3 Si (1 at 2.42 and 2 at 2.48 Å), 2 As at 2.56 Å and 11 V at 2.68 to 3.31 Å", "Si": "1 Si at 2.33 Å and 8 V (2 at 2.41, 2 at 2.42 and 4 at 2.48 Å)", "As": "10 V (8 at 2.56 and 2 at 2.76 Å)"}, "lowest_mixture_of_other_formulas": [{"formula": "V5Si3", "space_group": "I4/mcm", "share_of_atoms": 0.667, "formation_energy_eV_per_atom": -0.622, "structure_is_from": "the Materials Project"}, {"formula": "V4As3", "space_group": "C2/m", "share_of_atoms": 0.233, "formation_energy_eV_per_atom": -0.629, "structure_is_from": "the Materials Project"}, {"formula": "V3As", "space_group": "Pm-3n", "share_of_atoms": 0.1, "formation_energy_eV_per_atom": -0.527, "structure_is_from": "the Materials Project"}], "energy_above_that_mixture_meV_per_atom": 45}, "structure": {"cell": {"a": 6.18, "c": 11.046}, "sites": [["V", "4c", 0, 0, 0], ["V", "16l", 0.1638, 0.6638, 0.1497], ["Si", "8h", 0.3666, 0.8666, 0], ["As", "4a", 0, 0, 0.25]], "relaxed_in": "r²SCAN", "before_relaxation": {"source": "a calculated one from the Alexandria database", "space_group": "I4/mcm", "cell": {"a": 6.217, "c": 11.137}, "sites": [["V", "4c", 0, 0, 0], ["V", "16l", 0.1634, 0.6634, 0.1499], ["Si", "8h", 0.3663, 0.8663, 0], ["As", "4a", 0, 0, 0.25]]}}, "notes_on_the_results": {"notes": ["No lower state came from starting with parallel or opposed spins."]}, "run_times": {"relaxation_and_ground_state": ["The learned potential PET-OMat, first guess at the structure, which DFT may not use (16 atoms): 8 s on 4 vCPUs (AMD EPYC).", "r²SCAN single point, 4 runs (16 atoms): from 12 s (245 k-points, light settings) to 20 s (432 k-points) on 4 vCPUs, summing to 63 s.", "r²SCAN single point, 14 runs (spin-polarised, light settings): from 6 s (16 atoms, 245 k-points) to 23 s (32 atoms, 128 k-points) on 16 vCPUs, summing to 3.4 min.", "r²SCAN relaxation (16 atoms, 200 k-points, 6 steps): 10 s on 16 vCPUs (Intel Xeon).", "r²SCAN single point with band energies (16 atoms, 245 k-points, bands at 112 k-points): 13 s on 16 vCPUs (AMD EPYC).", "Together these used 65 vCPU-minutes."]}}